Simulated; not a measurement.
{"material": "amorphous Al₇₂La₂₈ oxide", "family": "amorphous high-κ oxides", "design": {"base": "Al", "second": "La", "second_percent": 28, "third": null, "third_percent": 0, "fourth": null, "fourth_percent": 0, "nitrogen": 0}, "nominal_atomic_percent": {"Al": 28.8, "La": 11.2, "O": 60.0}, "method": "One cell of this glass, which learned potentials quenched from the melt and DFT then relaxed. One cell's values scatter about the glass's. Springs kept the hot anions from pairing. So fast a quench leaves more disorder than a real glass has, and the composition may really crystallise or unmix. VASP then calculated the cells in r²SCAN+rVV10 at one k-point, without spin. A cell counts as relaxed if no force is over 0.15 eV/Å. A learned potential proposes how the ions follow a strain or a field, and directions in which it slides are pinned. That can leave one cell's modulus a fifth too high. The moduli are Voigt's averages, an upper bound. Neighbours are counted within 1.32 times the cation's usual distance to its three nearest anions, and their means are over the cations. The mean bond length averages each kind of bond's median. The formation energy is from the elements' crystals and molecules, whose runs had their own cutoff and k-meshes, with no correction. The electrons' responses are plain r²SCAN's. The spectrum is of independent electrons on a finer mesh, with the empty bands raised by HSE06's shift. Tauc's line is fitted where α is 30,000 to 200,000 per cm, and no gap is given where it ends well below the cells' lowest transitions. The index is at 633 nm, from ε∞ in a finite field, with that spectrum's dispersion.", "check_against_measurements": {"summary": "Against measurements on dense films and bulk glasses of oxides and oxynitrides, this method's mean error, and its root-mean-square error in a change, were: density 1% low and 5% (45 cases); Young's modulus 18% low and 21% (29 cases); index 1% high and 3% (34 cases); dielectric constant κ 3% low and 37% (76 cases); Tauc gap 13% low and 23% (31 cases, and 1 with no value). Over amorphous materials of all sorts, they were 1% high and 2% for 50 bond lengths, and 1% high and 13% for 53 coordination numbers. No formation energy or thermal conductivity was compared.", "properties": {"density": {"bar": "met", "least_change_taken_as_resolved": "12%"}, "Young's modulus": {"bar": "missed, with an error in a change of 21% (23% among films), against a bar of 11% and 64% for predicting no change", "least_change_taken_as_resolved": "26%"}, "refractive index": {"bar": "missed, with an error in a change of 4.1% among films, against a bar of 3.5% and 19% for predicting no change", "least_change_taken_as_resolved": "7%"}, "dielectric constant κ": {"bar": "missed, with an error in a change of 37% (45% among films), against a bar of 15% and 90% for predicting no change", "least_change_taken_as_resolved": "57%"}, "Tauc gap": {"bar": "missed, with an error in a change of 23%, against a bar of 9% and 39% for predicting no change", "least_change_taken_as_resolved": "26%"}, "mean bond length": {"bar": "missed, with an error in a change of 2.7% among films, against a bar of 2% and 22% for predicting no change", "least_change_taken_as_resolved": "4%"}, "mean coordination number": {"bar": "missed, with an error in a change of 13% (15% among films), against a bar of 10% and 69% for predicting no change", "least_change_taken_as_resolved": "17%"}}}, "atoms_in_the_cell": {"Al": 29, "La": 11, "O": 60}, "density_g_per_cm3": 4.088, "youngs_modulus_gpa": 110.816, "mean_coordination": 5.125, "mean_bond_length_angstrom": 2.09, "formation_energy_ev_per_atom": -3.396, "static_dielectric_constant": 12.235, "refractive_index": 1.77, "tauc_gap_ev": 6.013, "bulk_modulus_gpa": 85.693, "shear_modulus_gpa": 43.137, "electronic_dielectric_constant": 3.075, "hse06_gap_between_levels_at_gamma_ev": 5.227, "failures": [], "structure_from_the_learned_potential": {"cubic_cell_side_angstrom": 10.976, "positions_angstrom": {"Al": [[9.541, 8.072, 7.994], [9.29, 2.2, 3.265], [5.066, 2.594, 6.916], [3.265, 7.563, 2.459], [5.531, 0.112, 7.895], [7.762, 1.231, 5.898], [0.382, 3.899, 4.426], [2.04, 3.234, 1.658], [2.445, 10.304, 7.883], [3.142, 10.939, 2.556], [4.746, 1.998, 2.369], [6.847, 6.48, 4.638], [0.69, 0.816, 5.028], [2.397, 9.39, 4.821], [4.088, 7.632, 9.261], [10.952, 9.126, 5.968], [1.861, 2.846, 6.956], [6.056, 6.451, 0.584], [8.149, 4.919, 2.184], [0.566, 3.408, 9.982], [8.128, 8.061, 2.259], [9.165, 10.24, 3.764], [3.636, 5.682, 0.113], [9.085, 10.798, 1.063], [4.139, 7.349, 6.315], [6.441, 8.463, 8.44], [9.21, 3.414, 8.031], [6.633, 3.543, 4.374], [9.555, 5.821, 5.989]], "La": [[3.321, 1.573, 10.138], [7.001, 2.617, 10.374], [10.14, 0.383, 8.964], [6.274, 5.264, 7.811], [3.497, 4.682, 4.72], [0.314, 6.875, 3.086], [5.897, 10.303, 0.537], [5.774, 9.753, 4.559], [9.153, 6.119, 10.427], [1.422, 9.015, 10.668], [1.201, 5.935, 8.106]], "O": [[3.046, 6.105, 6.773], [10.158, 5.181, 4.483], [1.541, 9.871, 6.462], [4.467, 6.725, 1.409], [1.782, 3.391, 8.651], [2.768, 6.516, 3.724], [0.151, 5.07, 10.214], [8.177, 0.689, 10.847], [10.329, 7.353, 6.528], [0.99, 8.344, 4.672], [7.944, 2.374, 4.49], [10.78, 2.251, 4.241], [7.041, 4.986, 0.8], [5.315, 1.886, 0.743], [1.803, 7.687, 1.493], [5.983, 3.811, 5.97], [5.22, 3.216, 3.456], [5.837, 0.57, 9.534], [7.859, 6.189, 6.024], [6.038, 1.161, 6.483], [8.939, 3.396, 2.084], [0.885, 1.474, 6.632], [3.479, 9.17, 3.184], [3.876, 8.959, 5.743], [7.836, 9.875, 1.987], [10.099, 2.661, 9.336], [5.244, 6.481, 5.272], [2.734, 6.661, 9.964], [9.544, 8.589, 3.265], [2.874, 8.773, 8.649], [5.154, 5.993, 10.075], [9.533, 0.61, 2.592], [1.362, 4.145, 5.838], [4.951, 0.317, 2.934], [1.383, 4.16, 2.999], [2.984, 1.86, 2.282], [10.639, 7.577, 9.261], [3.81, 0.423, 7.87], [8.032, 4.367, 8.999], [9.084, 6.399, 1.914], [7.853, 10.751, 4.879], [1.496, 0.056, 9.22], [3.213, 10.575, 0.766], [6.412, 9.722, 7.293], [6.926, 7.859, 3.593], [7.2, 5.049, 3.663], [3.482, 2.784, 6.32], [2.071, 0.069, 4.084], [7.947, 7.581, 8.598], [9.86, 9.655, 7.401], [10.336, 10.065, 0.106], [5.149, 7.379, 7.793], [7.197, 7.738, 0.723], [10.439, 10.538, 4.957], [5.334, 3.159, 8.557], [10.028, 4.739, 7.27], [1.197, 2.47, 0.314], [5.405, 8.714, 9.86], [8.612, 1.931, 7.265], [3.215, 4.153, 0.709]]}}, "structure_relaxed_by_dft": {"cubic_cell_side_angstrom": 10.993, "positions_angstrom": {"Al": [[9.556, 8.095, 8.0], [9.304, 2.205, 3.274], [5.076, 2.598, 6.918], [3.273, 7.576, 2.47], [5.537, 0.105, 7.901], [7.773, 1.233, 5.909], [0.382, 3.9, 4.435], [2.042, 3.236, 1.661], [2.446, 10.311, 7.89], [3.144, 10.953, 2.562], [4.754, 1.996, 2.371], [6.865, 6.482, 4.651], [0.689, 0.817, 5.039], [2.405, 9.402, 4.824], [4.084, 7.645, 9.271], [10.974, 9.143, 5.973], [1.863, 2.848, 6.969], [6.063, 6.463, 0.585], [8.166, 4.931, 2.184], [0.566, 3.418, 9.998], [8.138, 8.079, 2.266], [9.182, 10.257, 3.774], [3.641, 5.69, 0.119], [9.1, 10.823, 1.065], [4.151, 7.355, 6.32], [6.443, 8.475, 8.457], [9.23, 3.429, 8.039], [6.645, 3.551, 4.373], [9.58, 5.833, 6.007]], "La": [[3.315, 1.553, 10.175], [6.995, 2.625, 10.37], [10.172, 0.39, 8.978], [6.264, 5.276, 7.812], [3.499, 4.685, 4.733], [0.312, 6.888, 3.104], [5.926, 10.327, 0.528], [5.786, 9.776, 4.566], [9.16, 6.146, 10.43], [1.418, 9.028, 10.695], [1.215, 5.95, 8.137]], "O": [[3.065, 6.111, 6.806], [10.183, 5.19, 4.497], [1.552, 9.883, 6.462], [4.471, 6.745, 1.41], [1.776, 3.408, 8.662], [2.786, 6.533, 3.746], [0.138, 5.076, 10.243], [8.183, 0.695, 10.867], [10.343, 7.375, 6.533], [0.989, 8.363, 4.669], [7.948, 2.371, 4.494], [10.792, 2.251, 4.256], [7.065, 5.002, 0.792], [5.323, 1.87, 0.743], [1.807, 7.69, 1.503], [5.985, 3.815, 5.968], [5.229, 3.222, 3.453], [5.853, 0.565, 9.541], [7.878, 6.185, 6.041], [6.049, 1.162, 6.496], [8.956, 3.407, 2.098], [0.889, 1.469, 6.647], [3.477, 9.189, 3.189], [3.887, 8.966, 5.745], [7.847, 9.894, 1.985], [10.12, 2.667, 9.341], [5.263, 6.478, 5.293], [2.738, 6.676, 9.988], [9.564, 8.61, 3.259], [2.857, 8.775, 8.657], [5.16, 6.003, 10.094], [9.543, 0.611, 2.601], [1.372, 4.141, 5.842], [4.955, 0.314, 2.939], [1.389, 4.153, 3.011], [2.993, 1.856, 2.271], [10.658, 7.596, 9.268], [3.814, 0.409, 7.89], [8.04, 4.381, 8.997], [9.099, 6.42, 1.912], [7.869, 10.764, 4.896], [1.498, 0.048, 9.229], [3.208, 10.583, 0.766], [6.412, 9.728, 7.294], [6.954, 7.881, 3.624], [7.214, 5.058, 3.663], [3.487, 2.783, 6.337], [2.07, 0.073, 4.086], [7.962, 7.612, 8.623], [9.891, 9.68, 7.413], [10.354, 10.082, 0.109], [5.151, 7.397, 7.808], [7.195, 7.758, 0.738], [10.458, 10.554, 4.963], [5.351, 3.162, 8.561], [10.062, 4.757, 7.293], [1.205, 2.473, 0.309], [5.397, 8.732, 9.875], [8.622, 1.949, 7.27], [3.217, 4.158, 0.716]]}}, "run_times": ["melt and quench on the learned potential PET-MAD-S 1.6 (with VASP's single points, to correct its pressure), 6 runs (100 atoms): 5,888 to 8,168 s each on 4 vCPUs (AMD EPYC).", "r²SCAN+rVV10 relaxation in VASP, 6 runs (100 atoms): 204 to 1,086 s each on 16 vCPUs (AMD EPYC, Intel Xeon).", "r²SCAN response to a field in VASP, 4 runs (100 atoms): 773 to 2,536 s each on 16 vCPUs (AMD EPYC, Intel Xeon).", "r²SCAN+rVV10 force constants in VASP, 4 runs (100 atoms): 565 to 877 s each on 16 vCPUs (AMD EPYC, Intel Xeon).", "r²SCAN+rVV10 elastic constants in VASP, 5 runs (100 atoms): 824 to 1,664 s each on 16 vCPUs (AMD EPYC, Intel Xeon).", "HSE06 levels in VASP, 4 runs (100 atoms): 217 to 253 s each on 16 vCPUs (AMD EPYC, Intel Xeon).", "r²SCAN optical spectrum in VASP, 4 runs (100 atoms): 482 to 874 s each on 16 vCPUs (AMD EPYC, Intel Xeon).", "r²SCAN+rVV10 elastic constants in VASP, with no result: 1,528 s on 16 vCPUs (AMD EPYC)."]}